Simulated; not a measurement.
{"formula": "YbFeTeO6", "space_group": "P-31c", "property": "band gap", "method": {"name": "HSE06, without phonons or spin–orbit coupling", "program": "dft", "known_error": "In our tests on 44 magnetic insulators of 3d metals, HSE06 missed the measured gap, mostly an edge of absorption, by 0.7 eV on average, and was usually too wide."}, "notes": ["The least direct gap is taken within one spin.", "HSE06 can hold up moments and open a false gap in a compound that is really a metal, as many with one d electron or a mixed valence are.", "Excitations within a partly filled d shell can absorb light far below this gap.", "Spin–orbit coupling, which is left out, splits a partly filled f shell, and may change this gap markedly.", "The remaining notes are on the crystal's structure and ground state.", "r²SCAN binds trivalent Yb too weakly, by about 0.6 eV for each Yb atom beyond its usual error, and divalent YbCl₂ by 0.4, in our tests against measurement. It also puts Yb's filled 4f levels too high, which narrows the gap of a compound of divalent Yb or closes it.", "r²SCAN+U can choose the wrong magnetic order, or give one to a crystal that really has none."], "caution": "Some of these results are doubtful; see the notes after them.", "structure": {"cell": {"a": 5.156, "c": 9.512}, "sites": [["Yb", "2b", 0, 0, 0], ["Fe", "2c", "1/3", "2/3", 0.25], ["Te", "2d", "2/3", "1/3", 0.25], ["O", "12i", 0.0141, 0.3656, 0.6375]], "relaxed_in": "r²SCAN+U (U = 2.5 eV on Fe)", "starting_structure": "a guess, made by putting other elements into another crystal's structure, and relaxing or resizing it with learned potentials"}, "values": {"band_gap_eV": 3.57, "gap_type": "between opposite spins", "valence_top_at": "Γ", "conduction_bottom_at": "Γ", "least_direct_gap_eV": 3.93, "least_direct_gap_at": "Γ", "band_gap_with_spin_orbit_eV": null, "sizes_of_the_largest_moments_within_atomic_spheres_μB": {"Fe": 4.06, "Yb": 0.98}}, "ground_state": {"method": "r²SCAN+U", "program": "dft", "energy_above_hull_meV_per_atom": 2, "band_gap_eV": 0.48, "band_gap_with_spin_orbit_eV": 0.43, "magnetic_order": "ferrimagnetic"}, "notes_on_the_results": {"notes": ["The valence top is in the majority spin, and the conduction bottom in the other.", "HSE06's state is the lower of two that were found with the d or f orbitals filled differently, by 330 meV per atom.", "HSE06 with spin–orbit coupling isn't set up here for magnets. The change that the coupling makes in r²SCAN+U would leave a gap of 3.52 eV, but what it does to this partly filled shell there needn't hold in HSE06."]}, "run_times": {"this_property": ["HSE06 single point with band energies, 2 runs (18 atoms, 48 k-points, bands at 3 k-points, spin-polarised): 3.8 to 4.5 min each on 16 vCPUs (Intel Xeon).", "PBEsol+U single point, 2 runs (18 atoms, 12 k-points, spin-polarised): 25 to 27 s each on 4 vCPUs (Intel Xeon).", "PBEsol+U search for the lowest filling of the orbitals (18 atoms, 12 k-points, spin-polarised, light settings): 71 s on 4 vCPUs (Intel Xeon).", "Together these used 2.3 vCPU-hours."]}}